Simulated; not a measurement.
{"formula": "C12H32N2O9", "space_group": "C2", "property": "electric field gradients and quadrupole couplings", "method": {"name": "r²SCAN+rVV10", "program": "dft", "known_error": "In our tests on 74 crystals, 83 quadrupole couplings of various elements lay typically 10% from the measured ones, and within 25% four times in five, though small ones can be far off."}, "notes": ["The gradients are for atoms at rest. Vzz is the tensor's principal value of largest size. A coupling is the size of eQVzz/h, for the isotope's tabulated quadrupole moment Q (Stone, IAEA, INDC(NDS)-0833, 2021). A site's number counts its element's sites in the structure's order.", "Our tests had no ²H, and no ¹⁴N in a molecule. Where water or a CH₃, NH₃ or NH₄ group turns, a measured coupling is an average, and can be far smaller.", "The remaining notes are on the crystal's structure and ground state.", "In a crystal of molecules, the gap in r²SCAN+rVV10 was typically 35 to 45% narrower than by G₀W₀ in our tests."], "caution": "Some of these results are doubtful; see the notes after them.", "structure": {"cell": {"a": 10.014, "b": 7.235, "c": 11.828, "beta": 92.53}, "sites": [["C", "4c", 0.0771, 0, 0.3308], ["C", "4c", 0.1068, 0.5224, 0.8462], ["C", "4c", 0.1836, 0.4337, 0.497], ["C", "4c", 0.186, 0.3873, 0.6227], ["C", "4c", 0.2248, 0.018, 0.3056], ["C", "4c", 0.2459, 0.9981, 0.1783], ["H", "4c", 0.0152, 0.0888, 0.2751], ["H", "4c", 0.0389, 0.1365, 0.9469], ["H", "4c", 0.0421, 0.8576, 0.3202], ["H", "4c", 0.0602, 0.0406, 0.4178], ["H", "4c", 0.0837, 0.3945, 0.6514], ["H", "4c", 0.1001, 0.7871, 0.1438], ["H", "4c", 0.109, 0.4158, 0.0992], ["H", "4c", 0.1179, 0.3404, 0.4482], ["H", "4c", 0.1466, 0.5743, 0.4824], ["H", "4c", 0.159, 0.8558, 0.8197], ["H", "4c", 0.1881, 0.1038, 0.1323], ["H", "4c", 0.2116, 0.8216, 0.0455], ["H", "4c", 0.2175, 0.9245, 0.5381], ["H", "4c", 0.2189, 0.2441, 0.6364], ["H", "4c", 0.2437, 0.66, 0.6749], ["H", "4c", 0.2561, 0.7091, 0.1636], ["O", "2a", 0, 0.052, 0], ["O", "4c", 0.0409, 0.3805, 0.8692], ["O", "4c", 0.0608, 0.684, 0.8375], ["O", "4c", 0.2035, 0.4366, 0.0758], ["O", "4c", 0.2252, 0.9596, 0.8155], ["N", "4c", 0.1996, 0.8178, 0.1315]], "relaxed_in": "r²SCAN+rVV10", "starting_structure": "a measured one from the Crystallography Open Database"}, "values": {"sites": {"C1": {"Vzz_1e21_V_per_m2": 0.62, "asymmetry": 0.23}, "C2": {"Vzz_1e21_V_per_m2": 3.85, "asymmetry": 0.31}, "C3": {"Vzz_1e21_V_per_m2": 0.47, "asymmetry": 0.28}, "C4": {"Vzz_1e21_V_per_m2": -0.53, "asymmetry": 0.75}, "C5": {"Vzz_1e21_V_per_m2": 0.96, "asymmetry": 0.71}, "C6": {"Vzz_1e21_V_per_m2": 3.54, "asymmetry": 0.27}, "H1": {"Vzz_1e21_V_per_m2": 2.74, "asymmetry": 0.03, "isotope": "2H", "quadrupole_coupling_size_MHz": 0.189, "highest_NQR_line_MHz": 0.143}, "H2": {"Vzz_1e21_V_per_m2": 4.01, "asymmetry": 0.11, "isotope": "2H", "quadrupole_coupling_size_MHz": 0.277, "highest_NQR_line_MHz": 0.215}, "H3": {"Vzz_1e21_V_per_m2": 2.73, "asymmetry": 0.03, "isotope": "2H", "quadrupole_coupling_size_MHz": 0.189, "highest_NQR_line_MHz": 0.143}, "H4": {"Vzz_1e21_V_per_m2": 2.84, "asymmetry": 0.02, "isotope": "2H", "quadrupole_coupling_size_MHz": 0.197, "highest_NQR_line_MHz": 0.149}, "H5": {"Vzz_1e21_V_per_m2": 2.71, "asymmetry": 0.04, "isotope": "2H", "quadrupole_coupling_size_MHz": 0.187, "highest_NQR_line_MHz": 0.143}, "H6": {"Vzz_1e21_V_per_m2": 2.57, "asymmetry": 0.04, "isotope": "2H", "quadrupole_coupling_size_MHz": 0.178, "highest_NQR_line_MHz": 0.135}, "H7": {"Vzz_1e21_V_per_m2": 2.32, "asymmetry": 0.27, "isotope": "2H", "quadrupole_coupling_size_MHz": 0.16, "highest_NQR_line_MHz": 0.131}, "H8": {"Vzz_1e21_V_per_m2": 2.84, "asymmetry": 0.02, "isotope": "2H", "quadrupole_coupling_size_MHz": 0.196, "highest_NQR_line_MHz": 0.148}, "H9": {"Vzz_1e21_V_per_m2": 2.8, "asymmetry": 0.02, "isotope": "2H", "quadrupole_coupling_size_MHz": 0.193, "highest_NQR_line_MHz": 0.146}, "H10": {"Vzz_1e21_V_per_m2": 2.47, "asymmetry": 0.28, "isotope": "2H", "quadrupole_coupling_size_MHz": 0.17, "highest_NQR_line_MHz": 0.14}, "H11": {"Vzz_1e21_V_per_m2": 2.63, "asymmetry": 0.04, "isotope": "2H", "quadrupole_coupling_size_MHz": 0.182, "highest_NQR_line_MHz": 0.138}, "H12": {"Vzz_1e21_V_per_m2": 2.85, "asymmetry": 0.03, "isotope": "2H", "quadrupole_coupling_size_MHz": 0.197, "highest_NQR_line_MHz": 0.149}, "H13": {"Vzz_1e21_V_per_m2": 2.81, "asymmetry": 0.02, "isotope": "2H", "quadrupole_coupling_size_MHz": 0.194, "highest_NQR_line_MHz": 0.146}, "H14": {"Vzz_1e21_V_per_m2": 2.69, "asymmetry": 0.03, "isotope": "2H", "quadrupole_coupling_size_MHz": 0.186, "highest_NQR_line_MHz": 0.141}, "H15": {"Vzz_1e21_V_per_m2": 2.65, "asymmetry": 0.02, "isotope": "2H", "quadrupole_coupling_size_MHz": 0.183, "highest_NQR_line_MHz": 0.138}, "H16": {"Vzz_1e21_V_per_m2": 2.77, "asymmetry": 0.04, "isotope": "2H", "quadrupole_coupling_size_MHz": 0.191, "highest_NQR_line_MHz": 0.145}, "O1": {"Vzz_1e21_V_per_m2": -14.9, "asymmetry": 0.81, "isotope": "17O", "quadrupole_coupling_size_MHz": 9.22, "highest_NQR_line_MHz": 2.51}, "O2": {"Vzz_1e21_V_per_m2": -11.7, "asymmetry": 0.65, "isotope": "17O", "quadrupole_coupling_size_MHz": 7.24, "highest_NQR_line_MHz": 2.03}, "O3": {"Vzz_1e21_V_per_m2": -11.5, "asymmetry": 0.75, "isotope": "17O", "quadrupole_coupling_size_MHz": 7.12, "highest_NQR_line_MHz": 1.96}, "O4": {"Vzz_1e21_V_per_m2": 28.3, "asymmetry": 0.65, "isotope": "17O", "quadrupole_coupling_size_MHz": 17.5, "highest_NQR_line_MHz": 4.92}, "O5": {"Vzz_1e21_V_per_m2": 28.3, "asymmetry": 0.69, "isotope": "17O", "quadrupole_coupling_size_MHz": 17.5, "highest_NQR_line_MHz": 4.87}, "N": {"Vzz_1e21_V_per_m2": 2.21, "asymmetry": 0.19, "Vzz_axis": "towards a neighbouring C", "isotope": "14N", "quadrupole_coupling_size_MHz": 1.09, "highest_NQR_line_MHz": 0.873}}}, "ground_state": {"method": "r²SCAN+rVV10", "program": "dft", "energy_above_hull_meV_per_atom": 180, "magnetic_order": "none"}, "notes_on_the_results": {"notes": ["By Löwdin's projections, N's p orbital along the axis of Vzz holds 1.27 electrons, and the two across it 1.41 each on average. These counts move charge from anions to cations, so they compare only between sites with like neighbours, and to about 0.03 electron. In our tests an imbalance of under 0.2 electron followed the gradient poorly.", "Where the asymmetry is near 1, Vzz's sign and axis say little.", "The remaining notes are on the crystal's structure and ground state.", "Its volume ends 6% smaller than in the measured structure from which it began. The calculation leaves out thermal and zero-point expansion."]}, "run_times": {"this_property": ["r²SCAN+rVV10 single point with electric field gradients (55 atoms, 100 k-points): 21 s on 16 vCPUs (AMD EPYC).", "r²SCAN+rVV10 single point (55 atoms, 100 k-points): 30 s on 16 vCPUs (AMD EPYC).", "Together these used 14 vCPU-minutes."]}}